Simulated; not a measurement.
{"material": "amorphous SiO₂/largely crystalline HfO₂ with an oxide layer of Ta, at 3.6×10¹⁴ cations/cm²", "family": "thinner and thicker dipole layers between amorphous silica and largely crystalline hafnia", "design": {"dopant": "Ta", "codopant": null, "share": 50, "cations": 4}, "added_cations_1e14_per_cm2": {"Ta": 3.63}, "method": "Learned potentials made this structure. NEP89 quenched the two films, and PET-MAD relaxed them, and then, with every mass set to 25 u, melted the middle of the stack at 5000 K, held it at 3200 K for 4.5 ps, cooled it to 1400 K in 9 ps and then to 100 K, and relaxed it. r²SCAN at 500 eV (PAW, Γ point, dipole correction) then relaxed it for up to 12 steps, towards 0.12 eV/Å. Atoms tagged 0 stayed where the potentials put them, and those tagged 2 moved as one body. The undoped stacks' and crystalline oxides' values were calculated beforehand in the DFT code, with the same PAW files. A threshold shift is the vacuum step of a blank, which is the same stack with a layer of HfO₂, less this stack's. The blank's layer has as many cations as this one. What HSE06 adds to the blank is taken from a blank with eight. No cell was tested for whether bonds still join the silica to the hafnia.", "check_against_measurements": "At this dose the method failed its check. With La, Al and Y, mean shifts from the blank were 0.165 V off, where predicting no shift gives 0.166, though the three came out in the measured order. From the stack with no layer, which wasn't the check's zero, they were 0.05 V off. The measured values were interpolated or scaled from other doses, and the other elements and quantities are unchecked at this one. Measured with Ta alone, in other stacks: about +0.1 V from a cap of unknown dose (Sato et al., VLSI Symposium 2008).", "limits": "There is no silicon channel, gate metal or fixed charge, and the layer was put at the interface by hand. The potentials have no explicit long-range electrostatics. PET-MAD's energies favour large dipoles more than r²SCAN's do, so it probably exaggerates differences between layers. The slab's free faces can set its gap. The melt's height is fixed by an assumed volume for each oxide, which the added thickness mostly repeats.", "note": "This is one small glass. Its step scatters from glass to glass by 0.6 to 1.2 V, depending on the layer, so only the mean of many is a prediction. A state's shares are as the DFT code divides it among the atoms, and another division would give other shares.", "zero_of_the_shifts": "The blank only adds HfO₂ to HfO₂, which should shift nothing, yet its vacuum step lies 0.21 ± 0.05 V from that of the stack with no layer, for an unknown cause. So the zero of these shifts is unsure by about that much, and those from the blank were mostly more negative than the measured ones.", "threshold_shift_of_all_cells_V": {"mean": -0.264, "standard_error": 0.068, "cells": 128, "mean_from_the_stack_with_no_layer": -0.051}, "r2SCAN": {"vacuum_step_hafnia_less_silica_eV": -1.053, "slab_gap_eV": 3.985, "highest_filled_state_shares": {"O": 0.94, "Si": 0.01, "Hf": 0.01, "Ta": 0.04}, "lowest_empty_state_shares": {"O": 0.58, "Si": 0.41, "Hf": 0.0, "Ta": 0.01}, "threshold_shift_V": 0.246, "largest_force_left_eV_per_angstrom": 0.085, "dopants": {"Ta": {"effective_coordination_number": 4.58, "oxygen_bond_angstrom": 1.919, "share_of_its_oxygens_on_Si": 0.25, "share_of_its_oxygens_on_Hf": 0.56}}, "Si_O_Si_bridges": 46, "oxygens_on_one_Si": 4, "O_O_bonds": 0}, "HSE06_on_that_structure": {"vacuum_step_hafnia_less_silica_eV": -1.131, "slab_gap_eV": 5.055}, "structure_from_the_learned_potentials": {"cell_angstrom": [10.5, 10.5, 28.0], "elements": "O Si Si O O Si Si O O Si O O Si O O O O O Si O O O O O O O O O Si O O Si O O O Si Si O O O Si O O O Si O O Si O O Si Si Si O Si O O O O Si O O Si Si Si O Si Si O O O O Hf Hf O Hf Hf O O O Hf Hf O O O O O O O O O O Hf O O O Hf Hf Hf O O O O O O Hf O Hf O O O O O O O O O Hf Hf Hf O O O Hf O O O Hf O O Hf Hf Hf O O Hf O O Hf O O Hf O Hf Ta O O Ta O O O O O Ta O O Ta O", "tags": "10001011111010010011000010101010111011110000100001011100011010100010011012111211221212221212222112122111222112121122222121111112121121222211112211111111111111", "positions_angstrom": [[10.477, 0.377, 9.651], [2.773, 7.508, 6.031], [5.548, 6.995, 6.835], [3.584, 1.217, 7.776], [0.556, 2.923, 9.862], [3.217, 6.475, 8.541], [10.347, 4.315, 10.292], [0.209, 4.225, 16.798], [2.442, 1.117, 10.416], [5.157, 9.132, 12.322], [7.95, 2.527, 9.236], [2.497, 7.604, 7.63], [3.93, 1.138, 11.02], [8.548, 8.969, 5.873], [0.393, 4.509, 6.61], [10.373, 7.364, 12.426], [6.854, 7.806, 7.347], [10.115, 5.268, 8.972], [0.843, 1.454, 10.532], [4.73, 7.722, 11.682], [9.142, 8.653, 8.443], [6.147, 5.694, 6.073], [2.276, 0.732, 5.644], [8.913, 0.657, 7.41], [4.001, 3.522, 9.733], [10.33, 0.14, 5.266], [0.503, 1.551, 12.112], [8.212, 4.478, 7.317], [0.061, 8.848, 11.77], [4.796, 1.503, 5.494], [8.952, 3.979, 11.078], [2.027, 4.667, 6.563], [2.98, 6.672, 10.095], [8.073, 9.822, 17.1], [5.059, 1.326, 9.815], [0.05, 9.358, 8.864], [4.658, 2.463, 8.642], [4.121, 10.305, 11.901], [6.611, 9.629, 11.903], [2.416, 6.691, 12.629], [6.69, 4.342, 6.774], [7.545, 0.778, 5.15], [4.416, 7.71, 5.879], [2.776, 3.269, 6.154], [7.826, 10.431, 11.205], [5.593, 3.934, 7.916], [2.401, 5.958, 5.595], [9.656, 5.201, 7.425], [9.346, 6.672, 6.814], [7.87, 1.509, 11.657], [8.824, 0.057, 5.878], [4.756, 3.72, 11.188], [0.886, 6.122, 12.594], [0.596, 8.556, 10.203], [1.202, 10.078, 5.971], [2.55, 5.073, 8.051], [4.798, 6.534, 8.195], [0.776, 5.113, 11.336], [4.222, 2.408, 12.052], [6.364, 1.635, 5.907], [6.368, 3.656, 11.077], [6.475, 1.238, 7.489], [7.776, 2.909, 10.823], [3.366, 1.736, 6.26], [7.773, 1.135, 8.472], [0.888, 9.844, 7.561], [3.623, 6.557, 11.565], [8.456, 7.984, 7.139], [6.737, 3.186, 5.662], [4.332, 5.126, 11.805], [7.571, 10.484, 9.595], [1.851, 8.677, 5.378], [4.408, 3.401, 18.682], [4.552, 2.21, 22.424], [4.435, 9.95, 17.193], [7.997, 3.142, 18.658], [1.119, 8.316, 18.746], [2.8, 1.061, 22.849], [1.124, 9.768, 17.392], [9.792, 7.358, 19.053], [2.798, 10.127, 21.321], [6.304, 10.126, 21.32], [10.343, 0.172, 15.253], [4.551, 3.463, 20.843], [4.672, 4.918, 17.336], [6.303, 8.753, 22.79], [9.802, 8.752, 22.801], [8.062, 8.715, 20.838], [4.919, 7.466, 16.862], [2.799, 6.314, 22.85], [6.332, 9.916, 19.058], [4.551, 0.738, 21.034], [9.799, 4.872, 21.326], [8.051, 5.99, 21.03], [6.302, 1.061, 22.848], [2.881, 9.849, 19.238], [8.1, 8.553, 18.707], [4.551, 7.46, 22.421], [3.042, 6.18, 16.97], [1.043, 8.714, 20.838], [8.054, 3.465, 20.841], [9.732, 9.894, 19.111], [6.32, 7.339, 19.083], [8.142, 1.81, 17.036], [1.05, 0.741, 21.032], [2.798, 4.874, 21.328], [4.55, 5.988, 21.035], [0.99, 3.238, 18.677], [6.284, 4.584, 19.235], [6.303, 3.502, 22.796], [6.131, 2.132, 18.54], [8.053, 0.741, 21.029], [2.747, 2.066, 19.072], [8.084, 7.109, 17.177], [1.05, 3.463, 20.845], [2.797, 8.753, 22.789], [6.301, 6.312, 22.848], [8.053, 2.208, 22.423], [6.301, 4.874, 21.325], [6.393, 5.942, 17.652], [4.552, 8.713, 20.838], [1.099, 1.845, 17.09], [2.991, 7.371, 18.721], [6.516, 0.625, 17.197], [2.35, 2.356, 14.383], [9.794, 2.078, 18.872], [9.846, 4.625, 19.201], [8.053, 7.46, 22.421], [1.017, 6.739, 17.307], [9.797, 3.5, 22.799], [9.849, 0.57, 17.318], [2.657, 0.649, 17.645], [1.048, 7.461, 22.422], [2.654, 4.605, 18.98], [9.798, 6.309, 22.85], [9.801, 10.122, 21.323], [9.801, 1.057, 22.85], [1.049, 5.989, 21.034], [4.652, 8.55, 18.759], [2.823, 10.486, 15.122], [2.814, 7.649, 15.483], [9.689, 5.892, 17.629], [2.801, 3.503, 22.8], [1.05, 2.207, 22.427], [4.298, 2.175, 15.009], [5.209, 3.604, 14.694], [5.636, 0.819, 15.341], [0.927, 0.855, 13.941], [0.569, 5.275, 13.953], [5.044, 8.882, 13.93], [7.966, 4.627, 17.314], [2.617, 4.641, 15.759], [10.411, 2.496, 14.386], [1.021, 3.846, 15.102], [9.112, 9.579, 11.655], [3.964, 2.227, 16.887], [3.984, 9.027, 15.458], [0.98, 9.696, 12.817]]}, "structure_after_r2SCAN": {"cell_angstrom": [10.5, 10.5, 28.0], "elements": "O Si Si O O Si Si O O Si O O Si O O O O O Si O O O O O O O O O Si O O Si O O O Si Si O O O Si O O O Si O O Si O O Si Si Si O Si O O O O Si O O Si Si Si O Si Si O O O O Hf Hf O Hf Hf O O O Hf Hf O O O O O O O O O O Hf O O O Hf Hf Hf O O O O O O Hf O Hf O O O O O O O O O Hf Hf Hf O O O Hf O O O Hf O O Hf Hf Hf O O Hf O O Hf O O Hf O Hf Ta O O Ta O O O O O Ta O O Ta O", "tags": "10001011111010010011000010101010111011110000100001011100011010100010011012111211221212221212222112122111222112121122222121111112121121222211112211111111111111", "positions_angstrom": [[10.432, 0.374, 9.585], [2.773, 7.508, 6.031], [5.548, 6.995, 6.835], [3.584, 1.217, 7.776], [0.544, 2.921, 9.71], [3.217, 6.475, 8.541], [10.356, 4.285, 10.249], [-0.192, 4.47, 16.499], [2.419, 1.142, 10.315], [5.114, 9.083, 12.204], [7.93, 2.52, 9.246], [2.497, 7.604, 7.63], [3.899, 1.079, 10.916], [8.548, 8.969, 5.873], [0.393, 4.509, 6.61], [10.34, 7.349, 12.29], [6.854, 7.806, 7.347], [10.115, 5.268, 8.972], [0.822, 1.466, 10.392], [4.777, 7.605, 11.678], [9.142, 8.653, 8.443], [6.147, 5.694, 6.073], [2.276, 0.732, 5.644], [8.913, 0.657, 7.41], [4.018, 3.488, 9.74], [10.33, 0.14, 5.266], [0.401, 1.558, 11.931], [8.212, 4.478, 7.317], [0.042, 8.836, 11.688], [4.796, 1.503, 5.494], [8.979, 3.94, 11.066], [2.027, 4.667, 6.563], [2.984, 6.666, 10.091], [7.688, 10.132, 16.68], [5.079, 1.319, 9.783], [0.05, 9.358, 8.864], [4.682, 2.465, 8.622], [4.052, 10.166, 11.646], [6.577, 9.602, 11.864], [2.383, 6.649, 12.593], [6.69, 4.342, 6.774], [7.545, 0.778, 5.15], [4.416, 7.71, 5.879], [2.776, 3.269, 6.154], [7.799, 10.401, 11.174], [5.593, 3.934, 7.916], [2.401, 5.958, 5.595], [9.656, 5.201, 7.425], [9.346, 6.672, 6.814], [7.874, 1.466, 11.655], [8.824, 0.057, 5.878], [4.758, 3.659, 11.199], [0.843, 6.11, 12.492], [0.644, 8.565, 10.155], [1.202, 10.078, 5.971], [2.55, 5.073, 8.051], [4.798, 6.534, 8.195], [0.829, 5.068, 11.256], [4.198, 2.308, 12.046], [6.364, 1.635, 5.907], [6.367, 3.6, 11.132], [6.475, 1.238, 7.489], [7.788, 2.878, 10.844], [3.366, 1.736, 6.26], [7.773, 1.135, 8.472], [0.888, 9.844, 7.561], [3.61, 6.492, 11.558], [8.456, 7.984, 7.139], [6.737, 3.186, 5.662], [4.275, 5.046, 11.798], [7.544, 10.472, 9.569], [1.851, 8.677, 5.378], [4.083, 3.654, 18.241], [4.184, 2.525, 21.988], [4.116, 10.202, 16.768], [7.678, 3.454, 18.235], [0.735, 8.595, 18.337], [2.432, 1.377, 22.412], [0.761, 10.089, 17.042], [9.403, 7.652, 18.633], [2.43, 10.442, 20.885], [5.936, 10.441, 20.883], [9.986, 0.244, 14.913], [4.183, 3.778, 20.406], [4.348, 5.182, 16.941], [5.935, 9.068, 22.353], [9.433, 9.067, 22.364], [7.694, 9.03, 20.402], [4.515, 7.732, 16.474], [2.431, 6.629, 22.413], [5.959, 10.219, 18.639], [4.183, 1.053, 20.597], [9.431, 5.187, 20.889], [7.683, 6.306, 20.593], [5.934, 1.376, 22.411], [2.559, 10.174, 18.802], [7.712, 8.848, 18.278], [4.183, 7.776, 21.985], [2.628, 6.338, 16.66], [0.675, 9.03, 20.402], [7.685, 3.78, 20.404], [9.344, 10.183, 18.682], [5.951, 7.634, 18.659], [7.792, 2.115, 16.632], [0.682, 1.057, 20.596], [2.43, 5.189, 20.891], [4.182, 6.303, 20.598], [0.636, 3.53, 18.263], [5.962, 4.892, 18.81], [5.934, 3.818, 22.359], [5.814, 2.444, 18.168], [7.685, 1.056, 20.593], [2.396, 2.38, 18.584], [7.706, 7.417, 16.754], [0.682, 3.778, 20.409], [2.429, 9.069, 22.353], [5.933, 6.628, 22.412], [7.685, 2.523, 21.987], [5.933, 5.19, 20.888], [6.044, 6.224, 17.236], [4.184, 9.028, 20.402], [0.794, 2.172, 16.562], [2.613, 7.678, 18.32], [6.143, 0.954, 16.781], [2.109, 2.5, 14.07], [9.485, 2.352, 18.43], [9.442, 4.921, 18.789], [7.684, 7.776, 21.984], [0.637, 7.005, 16.932], [9.429, 3.815, 22.363], [9.458, 0.828, 16.896], [2.343, 0.924, 17.173], [0.68, 7.776, 21.986], [2.296, 4.934, 18.535], [9.43, 6.624, 22.414], [9.433, 10.438, 20.887], [9.433, 1.372, 22.414], [0.68, 6.304, 20.598], [4.286, 8.841, 18.362], [2.448, 10.642, 14.881], [2.4, 7.764, 15.115], [9.306, 6.194, 17.205], [2.433, 3.818, 22.364], [0.682, 2.523, 21.991], [4.092, 2.46, 14.546], [4.962, 3.932, 14.319], [5.419, 1.131, 14.871], [0.743, 0.898, 13.748], [0.335, 5.312, 13.793], [4.872, 8.987, 13.805], [7.599, 4.914, 16.865], [2.293, 4.71, 15.557], [10.152, 2.556, 14.081], [0.712, 3.838, 14.921], [9.081, 9.531, 11.573], [3.772, 2.413, 16.469], [3.61, 9.1, 15.16], [0.956, 9.712, 12.693]]}, "run_times": ["melt and quench of 2 cells with the learned potential PET-MAD, 64 runs (158 atoms): 1,997 to 5,531 s each on 4 vCPUs (AMD EPYC, Intel Xeon).", "r²SCAN relaxation, 128 runs (158 atoms): 118 to 1,079 s each on 16 vCPUs (AMD EPYC, Intel Xeon).", "HSE06 single point, 4 runs (158 atoms): 459 to 984 s each on 16 vCPUs (AMD EPYC, Intel Xeon)."]}